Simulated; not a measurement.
{"formula": "MgZr4N5", "space_group": "I4/m", "property": "relaxed structure and formation energy", "method": {"name": "r²SCAN", "program": "dft", "known_error": "On compounds other than oxides and halides in our tests, it missed measured formation enthalpies by 0.06 eV per atom and volumes by 1.6% on average. Its competing phases and elements may have used any of our builds. Put on one zero, their energies agreed within 0.13 meV per atom in nine of ten, but about one magnetic run in fifty ended in another state."}, "notes": ["A learned potential took the relaxation's first steps, and DFT finished it. No distortion of lower symmetry was looked for, except any that an order of spins or orbitals brings, so the crystal may be unstable against one.", "The hull is built from a list of measured and predicted phases of these elements, in the same method. Most of those were relaxed by a learned potential and then loosely by DFT, which in a few left the potential's cell as it was.", "In our tests the cohesive energies of 22 transition metals missed by 0.4 eV per atom on average, and a compound carries its elements' errors in proportion.", "The states at the Fermi level are averaged over about 0.1 eV.", "A label such as N1 counts that element's sites, in the structure's order.", "The formation energy is relative to hcp Mg, ω-Zr (lower in r²SCAN than its usual form) and N₂ molecules.", "Our list of phases has no other structure of this formula, so none was compared."], "values": {"formation_energy_eV_per_atom": -1.827, "energy_above_hull_meV_per_atom": 13, "cohesive_energy_eV_per_atom": 6.67, "band_gap_eV": 0.0, "states_at_fermi_level_per_eV_per_atom": 0.21, "unenhanced_sommerfeld_coefficient_mJ_per_K2_per_mol_of_atoms": 0.48, "density_g_per_cm3": 6.49, "volume_Å3_per_atom": 11.75, "magnetic_order": "none", "dimensions_of_bonding": 3, "is_polar": false, "nearest_neighbours_Å": {"Mg–N": 2.25, "Zr–N": 2.26}, "neighbours": {"Mg": "6 N (4 at 2.25 and 2 at 2.27 Å) [MgN₆ octahedron]", "Zr": "6 N at 2.26 to 2.34 Å, 9 Zr at 3.17 to 3.27 Å and 3 Mg (1 at 3.20 and 2 at 3.21 Å) [ZrN₆ octahedron]", "N1": "2 Mg at 2.27 Å and 4 Zr at 2.28 Å", "N2": "1 Mg at 2.25 Å and 5 Zr (2 at 2.26, 2 at 2.27 and 1 at 2.34 Å)"}, "lowest_mixture_of_other_formulas": [{"formula": "MgZr3N4", "space_group": "Pm-3m", "share_of_atoms": 0.8, "formation_energy_eV_per_atom": -1.813, "structure_is_from": "our own calculations"}, {"formula": "ZrN", "space_group": "P6_3/mmc", "share_of_atoms": 0.2, "formation_energy_eV_per_atom": -1.953, "structure_is_from": "our own calculations"}], "energy_above_that_mixture_meV_per_atom": 13}, "structure": {"cell": {"a": 7.199, "c": 4.536}, "sites": [["Mg", "2a", 0, 0, 0], ["Zr", "8h", 0.2017, 0.3957, 0], ["N", "2b", 0, 0, 0.5], ["N", "8h", 0.0961, 0.7026, 0]], "relaxed_in": "r²SCAN", "before_relaxation": {"source": "a calculated one from the Open Quantum Materials Database", "space_group": "I4/m", "cell": {"a": 7.224, "c": 4.541}, "sites": [["Mg", "2a", 0, 0, 0], ["Zr", "8h", 0.2019, 0.396, 0], ["N", "2b", 0, 0, 0.5], ["N", "8h", 0.0958, 0.7034, 0]]}}, "notes_on_the_results": {"notes": ["Through its 6 N, Mg shares edges with 12 Zr, and corners with 2 Mg (Mg–N–Mg 180°) and 4 Zr. Through its 6 N, Zr shares edges with 3 Mg and 9 Zr, and corners with 1 Mg and 5 Zr (Zr–N–Zr 177 to 180°).", "The ZrN in the mixture lies 16 meV per atom below a measured form, which is in space group Fm-3m (COD 1538058).", "The relaxed crystal is itself among the listed phases, one from OQMD.", "No lower state came from starting with parallel spins."]}, "run_times": {"relaxation_and_ground_state": ["The learned potential PET-MAD, first guess at the structure, which DFT may not use (10 atoms): 14 s on 4 vCPUs (Intel Xeon).", "r²SCAN single point, 5 runs (10 atoms): from 6 s (256 k-points, light settings) to 13 s (768 k-points) on 4 vCPUs (AMD EPYC), summing to 49 s.", "r²SCAN relaxation, 2 runs (10 atoms): 10 s (768 k-points, 4 steps) and 14 s (320 k-points, 5 steps) on 16 vCPUs.", "r²SCAN single point with band energies (10 atoms, 360 k-points, bands at 282 k-points): 8 s on 16 vCPUs (AMD EPYC).", "Together these used 13 vCPU-minutes."]}}